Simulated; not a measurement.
{"formula": "Sr6Sn2ON", "space_group": "Fm-3m", "property": "electric field gradients and quadrupole couplings", "method": {"name": "r²SCAN+rVV10", "program": "dft", "known_error": "In our tests on 74 crystals, 83 quadrupole couplings of various elements lay typically 10% from the measured ones, and within 25% four times in five, though small ones can be far off."}, "notes": ["The gradients are for atoms at rest. Vzz is the tensor's principal value of largest size. A coupling is the size of eQVzz/h, for the isotope's tabulated quadrupole moment Q (Stone, IAEA, INDC(NDS)-0833, 2021).", "Spin–orbit coupling is left out, which can move the gradients at and beside Sn. In our tests it moved some heavy elements' by next to nothing, and Bi's in Bi₂Se₃ by over half."], "structure": {"cell": {"a": 10.324}, "sites": [["Sr", "24e", 0.2517, 0, 0], ["Sn", "8c", 0.25, 0.25, 0.25], ["O", "4a", 0, 0, 0], ["N", "4b", 0.5, 0.5, 0.5]], "relaxed_in": "r²SCAN+rVV10", "starting_structure": "a calculated one from the Materials Project"}, "values": {"sites": {"Sr": {"Vzz_1e21_V_per_m2": -13.1, "asymmetry": 0.0, "Vzz_axis": "along ⟨100⟩ (along its bonds to N and O)", "isotope": "87Sr", "quadrupole_coupling_size_MHz": 96.9, "highest_NQR_line_MHz": 16.1}, "Sn": {"Vzz_1e21_V_per_m2": 0.0}, "O": {"Vzz_1e21_V_per_m2": 0.0}, "N": {"Vzz_1e21_V_per_m2": 0.0}}}, "ground_state": {"method": "r²SCAN+rVV10", "program": "dft", "energy_above_hull_meV_per_atom": 0, "magnetic_order": "none"}, "notes_on_the_results": {"notes": ["Among the atoms of Sr, Vzz lies along 3 different directions."]}, "run_times": {"this_property": ["r²SCAN+rVV10 single point with electric field gradients (10 atoms, 11×11×11 k-mesh): 10 s on 16 vCPUs (AMD EPYC).", "r²SCAN+rVV10 single point with electric field gradients (10 atoms, 9×9×9 k-mesh): 20 s on 4 vCPUs (AMD EPYC).", "Together these used 4.0 vCPU-minutes."]}}